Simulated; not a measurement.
{"formula": "Cs3(B12H12)I", "space_group": "R-3m", "property": "phonon spectrum", "method": {"name": "harmonic phonons by finite displacements in r²SCAN", "program": "The DFT code for the forces and phonopy 4.13 for the interpolation, with our own scripts for the force constants and sums", "known_error": "In our tests of r²SCAN on insulators without moments, the highest optical frequency at Γ, without any longitudinal shift, was typically 1.3% from the measured one (91 crystals) and the entropy at 298 K 1.2% (62), with nine in ten within about 6 and 4%, but one soft polar mode was 30% too low."}, "notes": ["The force constants are from frozen waves at 4 distinct wavevectors, on a superlattice that is at least 14 Å across.", "The LO–TO splitting is from Born charges and ε∞ found by perturbation theory with r²SCAN.", "The sums over the modes are given whether or not the crystal survives to each temperature, and leave out anharmonicity and thermal expansion.", "An instability between the calculated wavevectors could be missed, as could a weak one to a uniform strain.", "The Debye temperature is that of a Debye spectrum with the same mean frequency, and can lie far from the usual one, which rests on the sound waves.", "The dispersion's lines are in the reciprocal axes of the conventional cell, and run from Γ up to the wave that doubles the primitive cell. A point with * is interpolated, which is least sure for the lowest branches, and can make a real mode imaginary. At ζ = 0 the longitudinal modes have their shift for that direction.", "Wavevectors q are in the reciprocal axes of the conventional cell.", "The values leave out spin–orbit coupling.", "The remaining notes are on the crystal's structure and ground state.", "The gap in r²SCAN is typically 20 to 30% too narrow, by our tests.", "With spin–orbit coupling a gap in r²SCAN is usually too narrow, so it needn't be nearer the real one than the gap without."], "values": {"has_imaginary_modes": false, "highest_frequency_cm-1": 2581, "optical_frequencies_at_gamma_cm-1": [30, 32, 32, 35, 36, 36, 64, 68, 68, 92, 96, 96, 102, 105, 105, 543, 543, 548, 548, 551, 587, 591, 591, 594, 594, 681, 681, 682, 693, 716, 728, 728, 755, 758, 768, 768, 769, 770, 771, 772, 772, 776, 776, 790, 790, 872, 888, 888, 890, 943, 945, 945, 946, 946, 957, 957, 957, 964, 964, 965, 965, 968, 982, 982, 986, 987, 1070, 1087, 1087, 2516, 2520, 2520, 2526, 2526, 2530, 2550, 2550, 2557, 2557, 2557, 2581], "frequencies_at_zone_boundary_cm-1": {"q = (0, 1/2, 1)": [20, 29, 31, 32, 36, 37, 52, 63, 66, 68, 71, 79, 82, 85, 90, 95, 102, 104, 544, 546, 548, 548, 551, 586, 589, 590, 594, 595, 679, 680, 682, 693, 718, 728, 729, 757, 757, 765, 769, 769, 770, 771, 772, 772, 775, 776, 790, 790, 873, 888, 888, 890, 941, 942, 944, 947, 950, 956, 957, 958, 964, 964, 965, 965, 968, 982, 982, 986, 987, 1072, 1087, 1088, 2518, 2520, 2522, 2525, 2526, 2535, 2549, 2552, 2554, 2559, 2564, 2581], "q = (0, 0, 3/2)": [23, 26, 26, 40, 42, 42, 68, 70, 70, 75, 75, 76, 77, 77, 86, 90, 90, 105, 546, 546, 548, 548, 551, 586, 589, 589, 595, 595, 679, 679, 681, 693, 719, 729, 729, 756, 759, 763, 769, 770, 770, 771, 771, 771, 776, 776, 790, 790, 874, 888, 888, 890, 941, 941, 942, 950, 950, 956, 956, 958, 964, 964, 965, 965, 968, 982, 982, 986, 987, 1072, 1088, 1088, 2519, 2522, 2522, 2524, 2524, 2535, 2550, 2550, 2557, 2557, 2563, 2581], "q = (1/2, 0, 1/2)": [24, 24, 28, 29, 33, 34, 38, 50, 61, 66, 70, 75, 90, 92, 95, 96, 103, 107, 543, 545, 548, 548, 551, 586, 590, 591, 594, 594, 679, 682, 682, 693, 717, 728, 729, 756, 758, 768, 768, 769, 769, 771, 772, 772, 776, 776, 790, 790, 872, 888, 888, 890, 942, 943, 945, 946, 949, 956, 957, 958, 964, 964, 965, 965, 968, 982, 982, 986, 987, 1071, 1087, 1088, 2518, 2520, 2520, 2526, 2530, 2531, 2551, 2553, 2554, 2556, 2568, 2581]}, "dispersion_cm-1": {"(ζ, 0, 0)": {"ζ = 0": [0, 0, 0, 30, 32, 33, 35, 36, 38, 64, 68, 82, 92, 96, 102, 105, 105, 107, 543, 543, 548, 548, 551, 587, 591, 591, 594, 594, 681, 681, 682, 693, 716, 727, 728, 755, 758, 768, 768, 769, 770, 771, 772, 772, 776, 776, 790, 790, 872, 888, 888, 890, 943, 945, 945, 946, 946, 957, 957, 957, 964, 964, 965, 965, 968, 982, 982, 986, 987, 1070, 1087, 1088, 2516, 2520, 2520, 2526, 2530, 2533, 2550, 2557, 2557, 2557, 2557, 2581], "ζ = 3/4*": [21, 29, 29, 37, 40, 47, 48, 51, 67, 69, 73, 77, 80, 89, 92, 94, 99, 104, 544, 545, 548, 548, 551, 586, 590, 590, 594, 595, 679, 680, 681, 693, 718, 728, 729, 756, 758, 766, 769, 769, 769, 771, 772, 772, 776, 776, 790, 790, 873, 888, 888, 890, 941, 942, 942, 948, 949, 956, 957, 958, 964, 964, 965, 965, 968, 982, 982, 986, 987, 1072, 1087, 1088, 2518, 2521, 2521, 2525, 2526, 2535, 2550, 2550, 2557, 2558, 2564, 2581], "ζ = 3/2": [20, 29, 31, 32, 36, 37, 52, 63, 66, 68, 71, 79, 82, 85, 90, 95, 102, 104, 544, 546, 548, 548, 551, 586, 589, 590, 594, 595, 679, 680, 682, 693, 718, 728, 729, 757, 757, 765, 769, 769, 770, 771, 772, 772, 775, 776, 790, 790, 873, 888, 888, 890, 941, 942, 944, 947, 950, 956, 957, 958, 964, 964, 965, 965, 968, 982, 982, 986, 987, 1072, 1087, 1088, 2518, 2520, 2522, 2525, 2526, 2535, 2549, 2552, 2554, 2559, 2564, 2581]}, "(ζ, ζ, 0)": {"ζ = 0": [0, 0, 0, 30, 32, 33, 35, 36, 38, 64, 68, 82, 92, 96, 102, 105, 105, 107, 543, 543, 548, 548, 551, 587, 591, 591, 594, 594, 681, 681, 682, 693, 716, 727, 728, 755, 758, 768, 768, 769, 770, 771, 772, 772, 776, 776, 790, 790, 872, 888, 888, 890, 943, 945, 945, 946, 946, 957, 957, 957, 964, 964, 965, 965, 968, 982, 982, 986, 987, 1070, 1087, 1088, 2516, 2520, 2520, 2526, 2530, 2533, 2550, 2557, 2557, 2557, 2557, 2581], "ζ = 1/3*": [21, 29, 31, 32, 34, 34, 48, 53, 61, 63, 74, 77, 82, 94, 94, 95, 103, 104, 543, 545, 548, 548, 551, 586, 590, 591, 594, 594, 679, 681, 682, 693, 718, 728, 729, 757, 757, 766, 769, 769, 770, 771, 772, 772, 775, 776, 790, 790, 873, 888, 888, 890, 942, 942, 944, 947, 949, 956, 957, 958, 964, 964, 965, 965, 968, 982, 982, 986, 987, 1071, 1087, 1088, 2518, 2520, 2521, 2526, 2527, 2534, 2549, 2552, 2554, 2559, 2563, 2581], "ζ = 1/2": [20, 29, 31, 32, 36, 37, 52, 63, 66, 68, 71, 79, 82, 85, 90, 95, 102, 104, 544, 546, 548, 548, 551, 586, 589, 590, 594, 595, 679, 680, 682, 693, 718, 728, 729, 757, 757, 765, 769, 769, 770, 771, 772, 772, 775, 776, 790, 790, 873, 888, 888, 890, 941, 942, 944, 947, 950, 956, 957, 958, 964, 964, 965, 965, 968, 982, 982, 986, 987, 1072, 1087, 1088, 2518, 2520, 2522, 2525, 2526, 2535, 2549, 2552, 2554, 2559, 2564, 2581]}, "(0, 0, ζ)": {"ζ = 0": [0, 0, 0, 30, 32, 32, 36, 36, 36, 68, 68, 85, 96, 96, 99, 102, 105, 105, 543, 543, 548, 548, 551, 587, 591, 591, 594, 594, 681, 681, 682, 693, 717, 727, 727, 755, 758, 768, 768, 769, 770, 771, 772, 772, 776, 776, 790, 790, 872, 888, 888, 890, 943, 945, 945, 946, 946, 957, 957, 957, 964, 964, 965, 965, 968, 982, 982, 986, 987, 1072, 1087, 1087, 2517, 2520, 2520, 2526, 2526, 2530, 2550, 2550, 2557, 2557, 2571, 2581], "ζ = 3/4*": [21, 29, 29, 38, 38, 46, 47, 47, 53, 72, 72, 73, 89, 89, 93, 99, 99, 104, 544, 544, 548, 548, 551, 587, 590, 590, 594, 594, 680, 680, 681, 693, 718, 728, 728, 755, 759, 768, 769, 769, 769, 770, 772, 772, 776, 776, 790, 790, 873, 888, 888, 890, 942, 942, 942, 949, 949, 957, 957, 958, 964, 964, 965, 965, 968, 982, 982, 986, 987, 1071, 1087, 1087, 2518, 2521, 2521, 2525, 2525, 2534, 2550, 2550, 2558, 2558, 2566, 2581], "ζ = 3/2": [23, 26, 26, 40, 42, 42, 68, 70, 70, 75, 75, 76, 77, 77, 86, 90, 90, 105, 546, 546, 548, 548, 551, 586, 589, 589, 595, 595, 679, 679, 681, 693, 719, 729, 729, 756, 759, 763, 769, 770, 770, 771, 771, 771, 776, 776, 790, 790, 874, 888, 888, 890, 941, 941, 942, 950, 950, 956, 956, 958, 964, 964, 965, 965, 968, 982, 982, 986, 987, 1072, 1088, 1088, 2519, 2522, 2522, 2524, 2524, 2535, 2550, 2550, 2557, 2557, 2563, 2581]}}, "density_of_states": {"bin_width_cm-1": 200, "percent_of_modes": [21, 0, 12, 24, 25, 4, 0, 0, 0, 0, 0, 0, 14]}, "mean_frequency_cm-1": 898, "mean_frequency_by_element_cm-1": {"Cs": 47, "B": 714, "H": 1363, "I": 67}, "debye_temperature_of_the_mean_frequency_K": 1722, "widest_gap_cm-1": 1428, "branch_groups": [{"branches": 18, "range_cm-1": [0, 107], "kinetic_energy_percent": {"Cs": 50, "B": 29, "I": 17}}, {"branches": 5, "range_cm-1": [543, 551], "kinetic_energy_percent": {"B": 86, "H": 14}}, {"branches": 5, "range_cm-1": [586, 595], "kinetic_energy_percent": {"B": 90, "H": 10}}, {"branches": 3, "range_cm-1": [679, 682], "kinetic_energy_percent": {"B": 69, "H": 31}}, {"branches": 1, "range_cm-1": [693, 693], "kinetic_energy_percent": {"B": 73, "H": 27}}, {"branches": 1, "range_cm-1": [716, 719], "kinetic_energy_percent": {"B": 53, "H": 47}}, {"branches": 2, "range_cm-1": [727, 729], "kinetic_energy_percent": {"B": 55, "H": 45}}, {"branches": 11, "range_cm-1": [755, 776], "kinetic_energy_percent": {"B": 61, "H": 39}}, {"branches": 2, "range_cm-1": [790, 790], "kinetic_energy_percent": {"H": 59, "B": 41}}, {"branches": 1, "range_cm-1": [872, 874], "kinetic_energy_percent": {"B": 59, "H": 41}}, {"branches": 3, "range_cm-1": [888, 890], "kinetic_energy_percent": {"B": 50, "H": 50}}, {"branches": 5, "range_cm-1": [941, 950], "kinetic_energy_percent": {"H": 73, "B": 27}}, {"branches": 8, "range_cm-1": [956, 968], "kinetic_energy_percent": {"H": 59, "B": 41}}, {"branches": 4, "range_cm-1": [982, 987], "kinetic_energy_percent": {"H": 74, "B": 26}}, {"branches": 1, "range_cm-1": [1070, 1072], "kinetic_energy_percent": {"H": 54, "B": 46}}, {"branches": 2, "range_cm-1": [1087, 1088], "kinetic_energy_percent": {"H": 58, "B": 42}}, {"branches": 6, "range_cm-1": [2516, 2536], "kinetic_energy_percent": {"H": 91}}, {"branches": 5, "range_cm-1": [2549, 2571], "kinetic_energy_percent": {"H": 91}}, {"branches": 1, "range_cm-1": [2581, 2581], "kinetic_energy_percent": {"H": 91}}], "zero_point_energy_meV_per_atom": 167.0, "vibrational_free_energy_meV_per_atom": {"50 K": 166, "100 K": 163, "200 K": 154, "298 K": 141, "600 K": 81, "1000 K": -41}, "vibrational_entropy_J_per_K_mol_atoms": {"50 K": 3.6, "100 K": 6.8, "200 K": 10.8, "298 K": 14.3, "600 K": 24.2, "1000 K": 34.1}, "isochoric_heat_capacity_J_per_K_mol_atoms": {"50 K": 4.0, "100 K": 5.0, "200 K": 7.3, "298 K": 10.7, "600 K": 17.4, "1000 K": 20.9}, "isochoric_specific_heat_at_298_K_J_per_g_K": 0.448, "mean_on_site_force_constant_N_per_m": {"Cs": 22, "B": 438, "H": 148, "I": 38}, "rms_displacement_along_one_axis_at_298_K_Å": {"Cs": 0.214, "B": 0.157, "H": 0.218, "I": 0.156}, "rms_displacement_along_one_axis_at_0_K_Å": {"Cs": 0.058, "B": 0.069, "H": 0.141, "I": 0.049}, "rms_displacement_by_axis_at_298_K_Å": {"Cs": {"c": 0.202, "perpendicular to c": 0.22}, "B": {"c": 0.159, "perpendicular to c": 0.157}, "H": {"c": 0.221, "perpendicular to c": 0.216}, "I": {"c": 0.166, "perpendicular to c": 0.15}}}, "structure": {"cell": {"a": 10.75, "c": 11.952}, "sites": [["Cs", "9d", 0.5, 0, 0.5], ["B", "18h", 0.0551, 0.9449, 0.3875], ["B", "18h", 0.0892, 0.9108, 0.5266], ["H", "18h", 0.0944, 0.9056, 0.3082], ["H", "18h", 0.1525, 0.8475, 0.5461], ["I", "3a", 0, 0, 0]], "relaxed_in": "r²SCAN", "starting_structure": "a calculated one from the Materials Project"}, "ground_state": {"method": "r²SCAN", "program": "dft", "energy_above_hull_meV_per_atom": 0, "magnetic_order": "none"}, "notes_on_the_results": {"notes": ["The optical frequencies at Γ are without the shift of the longitudinal modes, which takes none above the highest.", "The zone's boundary is listed only where a wave doubles the cell. The softest mode there has 97% of its kinetic energy on Cs, and moves the atoms mostly perpendicular to c. Cs moves furthest."]}, "run_times": {"this_property": ["r²SCAN single point (28 atoms, 32 k-points): 10 s on 4 vCPUs (AMD EPYC).", "r²SCAN single point, 81 runs: from 7 s (28 atoms, 32 k-points) to 19 s (56 atoms, 16 k-points) on 16 vCPUs, summing to 17 min.", "r²SCAN DFPT permittivity and Born charges with their ground state (28 atoms, 3×3×3 k-mesh, further k-points of its own for the field's response): 21 s on 16 vCPUs (AMD EPYC).", "phonopy, phonon spectrum and thermal properties from given force constants (28 atoms): 4 s on 4 vCPUs (AMD EPYC).", "phonopy, phonon density of states from given force constants (28 atoms): 2 s on 4 vCPUs (AMD EPYC).", "phonopy, phonon dispersion from given force constants (28 atoms): 2 s on 4 vCPUs (AMD EPYC).", "Together these used 4.6 vCPU-hours."]}}